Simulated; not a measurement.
{"formula": "FrNiAlF6", "space_group": "Imma", "property": "Bader charges", "method": {"name": "r²SCAN+U (U = 2.4 eV on Ni), with Bader's analysis of the density", "program": "our DFT code", "known_error": "In our tests on over 100 crystals, our DFT code's and VASP's mean charges of an element differed by 0.01 e in the median, and by about 0.3 e at most, in perchlorates, where our DFT code's match a calculation with all the electrons."}, "notes": ["Sites are numbered by element in the order of the structure's list, and are given only where an element's atoms differ by 0.05 e or more.", "A Bader charge is not an oxidation state: in a salt it's usually smaller, and in an alloy it also counts how the atoms share the space.", "Our own script averages the atoms' charges, and gives any maximum of the density on a bond between two like atoms of a non-metal or metalloid to those atoms.", "The values leave out spin–orbit coupling.", "The remaining notes are on the crystal's structure and ground state.", "Nearly all the compounds of Fr from which the hull is built are copies of like elements' compounds, so a missing competing phase is likelier than usual.", "In our tests on five chlorides and bromides, the gap in r²SCAN with a U was up to 1.5 eV too narrow. We have tested no fluoride, whose gap may be several eV too narrow.", "r²SCAN+U can choose the wrong magnetic order, or give one to a crystal that really has none."], "structure": {"cell": {"a": 7.058, "b": 7.262, "c": 10.13}, "sites": [["Fr", "4e", 0, 0.25, 0.6216], ["Ni", "4a", 0, 0, 0], ["Al", "4c", 0.25, 0.25, 0.25], ["F", "4e", 0, 0.25, 0.299], ["F", "4e", 0, 0.25, 0.9218], ["F", "16j", 0.2054, 0.0744, 0.1292]], "relaxed_in": "r²SCAN+U (U = 2.4 eV on Ni)", "starting_structure": "a guess, made by putting other elements into another crystal's structure, with its cell estimated from like compounds, by learned potentials and a fit to DFT's volumes"}, "values": {"mean_charges_e": {"Fr": 0.96, "Ni": 1.52, "Al": 2.64, "F": -0.85}, "charges_of_unlike_sites_e": {"F1": -0.9, "F2": -0.79, "F3": -0.86}, "mean_basin_volumes_Å3": {"Fr": 37.9, "Ni": 8.7, "Al": 3.0, "F": 13.4}}, "ground_state": {"method": "r²SCAN+U", "program": "our DFT code", "energy_above_hull_meV_per_atom": 0, "magnetic_order": "antiferromagnetic"}, "run_times": {"this_property": ["Our DFT code, r²SCAN+U single point with Bader charges (18 atoms, 144 k-points, spin-polarised): 65 s on 16 vCPUs (Intel Xeon)."]}}